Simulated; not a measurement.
{"formula": "Sc7BCl12", "space_group": "R3", "property": "vacancy", "of": {"defect": "Sc vacancy", "charge": 0}, "method": {"name": "r²SCAN supercell, relaxed in a fixed cell", "program": "dft", "known_error": "In 25 pure metals the vacancy's energy was 0.3 eV from the measured one on average and up to 1.1 eV off, and five vacancies other than O's in compounds with a gap were 0.2 to 1.1 eV too low; no alloy or metallic compound was checked, and of magnetic compounds only two oxides, whose O vacancies were 0.3 and 0.9 eV too high."}, "notes": ["Only the neutral defect was calculated, though in a crystal with a gap a charged one may cost less.", "An element's sites are numbered in the order in which the structure lists them.", "The remaining notes are on the crystal's structure and ground state.", "r²SCAN can choose the wrong magnetic order, or give one to a crystal that really has none."], "caution": "The crystal's structure or ground state is in some doubt; see the notes after the results.", "structure": {"cell": {"a": 13.091, "c": 8.915}, "sites": [["Sc", "3a", 0, 0, 0], ["Sc", "9b", 0.0445, 0.164, 0.3705], ["Sc", "9b", 0.1608, 0.1173, 0.6695], ["B", "3a", 0, 0, 0.5155], ["Cl", "9b", 0.0243, 0.5869, 0.1785], ["Cl", "9b", 0.0512, 0.1839, 0.8521], ["Cl", "9b", 0.1063, 0.3575, 0.1896], ["Cl", "9b", 0.1734, 0.1251, 0.1809]], "relaxed_in": "r²SCAN", "starting_structure": "a measured one from the Crystallography Open Database"}, "values": {"formation_energy_with_its_atom_put_in_its_element_eV": null, "element_as": null, "change_of_net_moment_muB": null}, "ground_state": {"method": "r²SCAN", "program": "dft", "energy_above_hull_meV_per_atom": 0, "magnetic_order": "antiferromagnetic"}, "notes_on_the_results": {"notes": ["Its energy isn't settled. It changes the moments of atoms over 5.6 Å away by up to 0.6 μB, so the supercell has left the crystal's magnetic state. In a supercell of 80 atoms that repeats every 13.1 Å, the calculation gave 0.96 eV for the vacancy on Sc1, against hcp Sc (space group P6_3/mmc, ferromagnetic in r²SCAN, unlike the real metal; the moments lower that metal by about 40 meV per Sc atom). The cell's net moment changed by 1.00 μB. A lone vacancy's energy in this crystal may be very different, so nothing here counts as a value. A learned potential (PET-OMat) gave DFT its first guess. Six further starting structures for DFT, on one of the sites, had a new bond between two of the vacancy's anions, or one anion moved into the empty site. Those gave no clearly lower form.", "The remaining notes are on the crystal's structure and ground state.", "The crystal's relaxation began in space group R-3 with 20 atoms in the primitive cell, and didn't keep that symmetry.", "Without a U, the gap in r²SCAN of a compound with moments on an open d shell can be several times too narrow."]}, "run_times": {"this_property": ["The learned potential PET-OMat, relaxations of a supercell with a vacancy (79 atoms, 3 defect positions): 37 s on 16 vCPUs (AMD EPYC).", "r²SCAN relaxation in a fixed cell, 8 runs (9 k-points, spin-polarised): from 1.9 min (79 atoms, 7 steps) to 6.4 min (79 atoms, 15 steps) on 16 vCPUs (AMD EPYC), summing to 29 min.", "r²SCAN single point, 4 runs (spin-polarised): from 17 s (40 atoms, 18 k-points) to 97 s (79 atoms, 3×3×3 k-mesh) on 16 vCPUs (AMD EPYC), summing to 3.4 min.", "Together these used 8.9 vCPU-hours.", "Its runs, timed or not, include those on the perfect crystal, but not any shared ones behind its element's energy."]}}